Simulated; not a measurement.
{"formula": "MnRh6Ga5", "space_group": "Cmmm", "property": "magnetic ground state among collinear orders", "method": {"name": "r²SCAN", "program": "dft", "known_error": "On metals of V to Ni other than oxides and halides in our tests, it told rightly whether a magnet has a net moment or is an antiferromagnet in 82 of 96, made strong magnets' net moments 14% too large on average, and gave moments to 13 of 22 that have no magnetic order. Its competing phases and elements may have used any of our builds. Put on one zero, their energies agreed within 0.13 meV per atom in nine of ten, but about one magnetic run in fifty ended in another state."}, "notes": ["The moments are spins alone, and a site's is that within a sphere whose radius is about 0.4 of its atom's shortest bond.", "A label such as Rh1 counts that element's sites, in the structure's order.", "The polarisation is averaged over about 0.1 eV.", "Moments that are too large can reverse the polarisation's sign, as they do in iron.", "In our tests r²SCAN made most magnetic metals' net moments too large, a few by over half. A weak moment can be several times too large, and even a large one may not be real."], "caution": "Some of these results are doubtful; see the notes after them.", "structure": {"cell": {"a": 4.248, "b": 12.748, "c": 6.016}, "sites": [["Mn", "2a", 0, 0, 0], ["Rh", "4l", 0, 0.5, 0.258], ["Rh", "8n", 0, 0.1697, 0.2515], ["Ga", "2d", 0, 0, 0.5], ["Ga", "4i", 0, 0.3384, 0], ["Ga", "4j", 0, 0.3336, 0.5]], "relaxed_in": "r²SCAN", "starting_structure": "a calculated one from the Alexandria database"}, "values": {"magnetic_order": "ferromagnetic", "kind_of_order_is_decided_in_this_method": true, "net_moment_μB_per_formula_unit": 4.69, "magnetisation_T": 0.34, "site_moments_μB": {"Mn": 3.97, "Rh1": 0.17, "Rh2": 0.11}, "spin_polarisation_at_fermi_level_percent": 11, "list_of_orders": [{"order": "parallel spins", "energy_meV_per_magnetic_atom": 0}, {"order": "spins opposed in none of the Mn–Mn pairs at 4.25 Å, all at 6.02 Å and none at 6.72 Å", "energy_meV_per_magnetic_atom": 7.7}, {"order": "spins opposed in none of the Mn–Mn pairs at 4.25 Å, half at 6.02 Å and half at 6.72 Å", "energy_meV_per_magnetic_atom": 7.8}, {"order": "spins opposed in none of the Mn–Mn pairs at 4.25 Å, none at 6.02 Å and all at 6.72 Å", "energy_meV_per_magnetic_atom": 11.2}, {"order": "spins opposed in all of the Mn–Mn pairs at 4.25 Å, all at 6.02 Å and half at 6.72 Å", "energy_meV_per_magnetic_atom": 31}]}, "ground_state": {"method": "r²SCAN", "program": "dft", "energy_above_hull_meV_per_atom": 0}, "notes_on_the_results": {"notes": ["By their coarse meshes of k-points, the list's energies can be several meV off.", "This is the lowest state found from seven collinear starts. The list's distances and energies, per Mn, are from rougher runs with fewer k-points, on the structure relaxed from parallel spins. With the two compared states relaxed and with the full k-points, the best other state lies 7.1 meV per Mn higher. The list leaves out further states, from +29 up."]}}